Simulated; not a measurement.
{"formula": "Ga3AlBr6", "space_group": "Cmc2_1", "property": "relaxed structure and formation energy", "method": {"name": "r²SCAN+rVV10", "program": "dft", "known_error": "On crystals of molecules or chains in our tests, it missed measured formation enthalpies by 0.07 eV per atom and volumes by 3% on average. Its competing phases and elements may have used any of our builds. Put on one zero, their energies agreed within 0.13 meV per atom in nine of ten, but about one magnetic run in fifty ended in another state."}, "notes": ["A learned potential took the relaxation's first steps, and DFT finished it. No distortion of lower symmetry was looked for, except any that an order of spins or orbitals brings, so the crystal may be unstable against one.", "The hull is built from a list of measured and predicted phases of these elements, in the same method. Most of those were relaxed by a learned potential and then loosely by DFT, which in a few left the potential's cell as it was.", "A label such as Ga1 counts that element's sites, in the structure's order.", "Our list of phases has no other structure of this formula, so none was compared.", "The gap of a halide in r²SCAN+rVV10 is typically 25 to 35% too narrow, by our tests."], "caution": "Some of these results are doubtful; see the notes after them.", "values": {"formation_energy_eV_per_atom": -0.786, "energy_above_hull_meV_per_atom": 90, "cohesive_energy_eV_per_atom": 2.96, "band_gap_eV": 3.06, "gap_is_direct": false, "least_direct_gap_eV": 3.17, "density_g_per_cm3": 3.72, "volume_Å3_per_atom": 31.92, "magnetic_order": "none", "dimensions_of_bonding": 1, "is_polar": true, "nearest_neighbours_Å": {"Al–Br": 2.29, "Ga–Br": 2.74}, "neighbours": {"Ga1": "7 Br at 2.99 to 3.43 Å", "Ga2": "4 Br at 2.74 to 3.26 Å [GaBr₄, all to one side, with angles of 80 to 152°; 2 more Br at 3.71 to 3.72 Å]", "Al": "4 Br (1 at 2.29, 2 at 2.31 and 1 at 2.33 Å) [AlBr₄ tetrahedron]", "Br1": "1 Al at 2.29 Å and 1 Ga at 3.21 Å (Al–Br–Ga 143°)", "Br2 and Br3": "1 Al at 2.31 to 2.33 Å and 2 Ga at 3.20 to 3.43 Å", "Br4": "4 Ga at 2.74 to 3.12 Å"}, "lowest_mixture_of_other_formulas": [{"formula": "GaBr2", "space_group": "C2/m", "share_of_atoms": 0.45, "formation_energy_eV_per_atom": -0.838, "structure_is_from": "Alexandria"}, {"formula": "AlBr3", "space_group": "C2/m", "share_of_atoms": 0.4, "formation_energy_eV_per_atom": -1.246, "structure_is_by_analogy": true}, {"formula": "Ga", "share_of_atoms": 0.15}], "energy_above_that_mixture_meV_per_atom": 90}, "structure": {"cell": {"a": 11.437, "b": 15.87, "c": 7.035}, "sites": [["Ga", "4a", 0, 0.0853, 0], ["Ga", "8b", 0.18, 0.4162, 0.0773], ["Al", "4a", 0, 0.279, 0.5994], ["Br", "4a", 0, 0.2437, 0.2839], ["Br", "4a", 0, 0.4256, 0.6166], ["Br", "8b", 0.1644, 0.2308, 0.7576], ["Br", "8b", 0.1773, 0.031, 0.2877]], "relaxed_in": "r²SCAN+rVV10", "before_relaxation": {"source": "a calculated one from the Alexandria database", "space_group": "Cmc2_1", "cell": {"a": 12.185, "b": 15.726, "c": 7.593}, "sites": [["Ga", "4a", 0, 0.0892, 0], ["Ga", "8b", 0.205, 0.4129, 0.0476], ["Al", "4a", 0, 0.3047, 0.615], ["Br", "4a", 0, 0.2896, 0.3123], ["Br", "4a", 0, 0.4486, 0.6969], ["Br", "8b", 0.1561, 0.2432, 0.7406], ["Br", "8b", 0.1602, 0.0174, 0.2799]]}}, "notes_on_the_results": {"notes": ["The crystal's relaxation moved far from the starting structure.", "Through its 7 Br, Ga1 shares edges with 6 Ga and 1 Al, and corners with 2 Ga and 1 Al. Through its 4 Br, Ga2 shares edges with 2 Ga, and corners with 4 Ga (Ga–Br–Ga 78 to 145°) and 2 Al. Through its 4 Br, Al shares an edge with 1 Ga, and corners with 5 Ga.", "The strongest bonds, judged by their lengths, form chains, and the shortest contact between those is Ga–Br at 3.26 Å.", "The formation energy is relative to α-Ga, fcc Al and solid Br₂.", "The AlBr₃ in the mixture lies 26 meV per atom below a measured form, which is in space group P2_1/c (COD 1557154).", "No moments survive from a start with parallel spins.", "The band gap is indirect, from a point near k = (0.61, 0.02, 0.3) to the zone-boundary point k = (0, 1, 0). The least direct gap lies at the zone-boundary point k = (0, 1, 0). Here k is in the reciprocal axes of the conventional cell."]}, "run_times": {"relaxation_and_ground_state": ["The learned potential PET-MAD, first guess at the structure, which DFT may not use (20 atoms): 13 s on 4 vCPUs (Intel Xeon).", "r²SCAN+rVV10 single point (20 atoms, 3×3×3 k-mesh, spin-polarised): 17 s on 16 vCPUs (Intel Xeon).", "r²SCAN+rVV10 relaxation, 3 runs (20 atoms): from 6 s (16 k-points, 2 steps) to 22 s (3×3×3 k-mesh, 11 steps) on 16 vCPUs, summing to 35 s.", "r²SCAN+rVV10 single point with band energies, 4 runs (20 atoms, 16 k-points): from 8 s (bands at 23 k-points) to 23 s (bands at 38 k-points) on 16 vCPUs, summing to 62 s.", "Together these used 31 vCPU-minutes."]}}